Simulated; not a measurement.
{"formula": "ScNiRuZn", "space_group": "F-43m", "property": "orbital make-up of the electronic states", "method": {"name": "r²SCAN, with Löwdin's projections of the states", "program": "our DFT code", "known_error": "In our tests on 61 crystals, our DFT code and VASP agreed within 0.05 eV on a centre and 1 point on a share nine times in ten, but another choice of orbitals often changes a share by 10 to 60% of itself, and typically moves a centre by 0.1 eV, or by 0.3 for an early metal's d and 0.7 for a metal's p."}, "notes": ["Our DFT code projects the states on free atoms' orbitals, made orthogonal by Löwdin's method, and our own script averages over energy, so counts and shares are approximate.", "A shell's centre is the mean energy of the middle 80% of its filled states, over all its element's atoms, and its marks are the means around their 10% and 90% points. Its count includes its share of the bonds, so a formally empty shell has one too.", "In our tests against measurement (in arXiv:1505.05245 and arXiv:2007.11150), r²SCAN put the d states of Zn and Cd 1.6 to 3.2 eV too high.", "Energies are from the Fermi level, and states are counted down to −12 eV, or −17 for Sc 3d and Zn 3d. A shell may have gaps between its marks, so its centre is a mean and needn't be a level. Weight in a distant band can pull a mark far out, and the centre too.", "Densities of states are of both spins, and are converged to about 5%, except beside narrow peaks and in dips. Those at the Fermi level are averaged over about 0.1 eV, so beside a steep edge they take in its tail.", "The rest of the states lies in shells that aren't named, such as most elements' outer s, or in no orbital, as between the atoms. Most metals' empty p shells aren't projected on, so their neighbours' counts and shares take in part of that weight.", "The d shell of Sc is wide enough to take in part of the neighbours' states, so its weight in the filled states and at the Fermi level can be too high."], "values": {"filled_shells": {"Sc 3d": {"electrons_per_atom": 2.0, "centre_eV": -2.17, "lower_mark_eV": -4.8, "upper_mark_eV": -0.5}, "Ni 3d": {"electrons_per_atom": 8.9, "centre_eV": -1.67, "lower_mark_eV": -2.7, "upper_mark_eV": -0.8}, "Ru 4d": {"electrons_per_atom": 7.8, "centre_eV": -1.63, "lower_mark_eV": -3.8, "upper_mark_eV": -0.5}, "Zn 3d": {"electrons_per_atom": 9.9, "centre_eV": -6.77, "lower_mark_eV": -6.9, "upper_mark_eV": -6.5}}, "states_at_the_fermi_level_per_eV_per_atom": 0.64, "mean_states_per_eV_per_atom_in_ranges_from_the_fermi_level": {"−1.5 to 0 eV": 1.51, "−0.3 to 0 eV": 0.8, "0 to 0.3 eV": 0.5, "0 to 1.5 eV": 0.41}, "shares_at_the_fermi_level_percent": {"Ru 4d": 37, "Ni 3d": 20, "Sc 3d": 18, "Zn 3d": 1, "the rest": 25}, "states_at_the_fermi_level_per_eV_per_atom_of_its_element": {"Sc 3d": 0.45, "Ni 3d": 0.51, "Ru 4d": 0.96, "Zn 3d": 0.018}}, "structure": {"cell": {"a": 6.089}, "sites": [["Sc", "4a", 0, 0, 0], ["Ni", "4c", 0.25, 0.25, 0.25], ["Ru", "4d", 0.75, 0.75, 0.75], ["Zn", "4b", 0.5, 0.5, 0.5]], "relaxed_in": "r²SCAN", "starting_structure": "a calculated one from the Open Quantum Materials Database"}, "ground_state": {"method": "r²SCAN", "program": "our DFT code", "energy_above_hull_meV_per_atom": 98, "magnetic_order": "none"}, "notes_on_the_results": {"notes": ["Within 1.5 eV of the Fermi level the density of states, per eV and atom and averaged over about 0.1 eV, is highest (2.22) at −0.85 eV. It stays above half of that from −2.93 to −0.53 eV, which reaches beyond those 1.5 eV. Within 1.5 eV of the Fermi level it is lowest (0.13) at +0.65 eV."]}, "run_times": {"this_property": ["Our DFT code, r²SCAN single point with density of states (4 atoms, 10×10×10 k-mesh, 19×19×19 k-mesh for the density of states): 25 s on 4 vCPUs (Intel Xeon)."]}}